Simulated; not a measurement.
{"formula": "Ca4BiAsO", "space_group": "I4mm", "property": "Raman spectrum", "method": {"name": "harmonic modes at Γ, from force constants, Born charges and Raman tensors by perturbation theory in r²SCAN, with Placzek's formula for a powder's areas at 532 nm and 300 K, off resonance", "program": "The DFT code, with our own scripts for the modes, their symmetries and their areas", "known_error": "In our tests on 40 insulators, half of 110 measured Raman lines were met within 1.4%, and nine in ten within 7%; the line of largest area was the one that is measured strongest in 8 of 10 crystals (whose spectra we took from memory), and no efficiency was set against a measured one."}, "notes": ["Strongest means of largest area. Widths aren't calculated, and a narrow line may stand taller.", "Only a few kinds of bond are examined in naming a mode's motion, so it may also stretch others.", "The vibrations are calculated without spin–orbit coupling, which can shift them with such heavy atoms.", "Stability away from Γ wasn't calculated.", "The remaining notes are on the crystal's structure and ground state.", "Without spin–orbit coupling, the gap in r²SCAN of a compound of Pb, Bi or Po can be far wider than the real one, as it is in PbTe and Bi₂Te₃.", "With spin–orbit coupling a gap in r²SCAN is usually too narrow, so it needn't be nearer the real one than the gap without."], "caution": "Some of these results are doubtful; see the notes after them.", "structure": {"cell": {"a": 4.613, "c": 16.346}, "sites": [["Ca", "2a", 0, 0, 0], ["Ca", "2a", 0, 0, 0.348], ["Ca", "4b", 0, 0.5, 0.1556], ["Bi", "2a", 0, 0, 0.8023], ["As", "2a", 0, 0, 0.5283], ["O", "2a", 0, 0, 0.142]], "relaxed_in": "r²SCAN", "starting_structure": "a calculated one from the Open Quantum Materials Database"}, "values": {"lines_allowed_by_symmetry": 12, "strongest_line_cm-1": 140, "strongest_line_percent_of_area": 23, "strongest_line_efficiency_1e-9_per_cm_per_sr": 160, "total_efficiency_1e-9_per_cm_per_sr": 670, "lines": [{"frequency_cm-1": 76, "symmetry": "E", "area_percent_of_strongest": 70, "kinetic_energy_and_motion": "Bi 45%, As 32%, Ca 21%"}, {"frequency_cm-1": 108, "symmetry": "E", "area_percent_of_strongest": 28, "kinetic_energy_and_motion": "Ca 69%, As 30%"}, {"frequency_cm-1": 115, "symmetry": "A1", "area_percent_of_strongest": 43, "kinetic_energy_and_motion": "Bi 49%, Ca 30%, As 22%"}, {"frequency_cm-1": 140, "symmetry": "E", "area_percent_of_strongest": 100, "kinetic_energy_and_motion": "Ca 85%"}, {"frequency_cm-1": 143, "symmetry": "B1", "area_percent_of_strongest": 1, "kinetic_energy_and_motion": "Ca 100%"}, {"frequency_cm-1": 147, "symmetry": "A1", "area_percent_of_strongest": 10, "kinetic_energy_and_motion": "Ca 74%, O 19%"}, {"frequency_cm-1": 148, "symmetry": "E", "area_percent_of_strongest": 57, "kinetic_energy_and_motion": "Ca 82%"}, {"frequency_cm-1": 177, "symmetry": "A1", "area_percent_of_strongest": 27, "kinetic_energy_and_motion": "As 60%, Ca 40%"}, {"frequency_cm-1": 251, "symmetry": "E", "area_percent_of_strongest": 14, "kinetic_energy_and_motion": "Ca 89%"}, {"frequency_cm-1": 255, "symmetry": "A1", "area_percent_of_strongest": 43, "kinetic_energy_and_motion": "Ca 97%"}, {"frequency_cm-1": 337, "symmetry": "A1", "area_percent_of_strongest": 27, "kinetic_energy_and_motion": "O 75%, Ca 25%; stretches Ca–O"}, {"frequency_cm-1": 362, "symmetry": "E", "area_percent_of_strongest": 11, "kinetic_energy_and_motion": "O 80%, Ca 20%; stretches Ca–O"}], "optical_modes_by_where_symmetry_allows_them": {"Raman": "B1", "Raman and infrared": "5A1 + 6E"}, "mean_electronic_permittivity": 7.69}, "ground_state": {"method": "r²SCAN", "program": "dft", "energy_above_hull_meV_per_atom": 2, "magnetic_order": "none"}, "notes_on_the_results": {"notes": ["The line at 76 cm⁻¹ is 70% as strong as the strongest, so the calculation's error could make them change places.", "For the three strongest lines, the sites with at least 15% of the kinetic energy are: Ca2 (52%) and Ca3 (34%) in the E line at 140 cm⁻¹; Bi (45%) and As (32%) in the E line at 76 cm⁻¹; Ca2 (34%), Ca3 (32%) and Ca1 (17%) in the E line at 148 cm⁻¹. An element's sites are numbered in the structure's order.", "With a least direct gap of only 1.63 eV in r²SCAN, the Raman strengths are rough, and in our test a gap of 1.2 eV gave ZnO the wrong strongest line. They grow fast as a gap narrows, so any error in the gap shows in them, and a laser of 2.33 eV that is near the real gap, or above it, gives other strengths, by resonance.", "Polar modes are given at their transverse frequencies, with only the Raman area that is scattered within about 15 cm⁻¹ of those. Their longitudinal and oblique waves scatter at other frequencies, up to 405 cm⁻¹, and are left out of the lines, the total and the shares."]}, "run_times": {"this_property": ["r²SCAN DFPT Γ-point phonons, permittivity and Born charges with their ground state (7 atoms, 100 k-points, 600-point k-mesh for the density and further k-points of its own for the field's response): 55 s on 16 vCPUs (AMD EPYC).", "r²SCAN DFPT Raman tensors and χ⁽²⁾ with their ground state (7 atoms, 5×5×5 k-mesh, 11×11×11 k-mesh for the density and further k-points of its own for the field's response): 2.5 min on 16 vCPUs (AMD EPYC).", "Together these used 55 vCPU-minutes."]}}